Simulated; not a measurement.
{"formula": "WNiB", "space_group": "Pnma", "property": "plasma frequency and Fermi velocity", "method": {"name": "r²SCAN", "program": "The DFT code and BoltzTraP2 26.3.1", "known_error": "In our tests on 28 metals, its plasma frequencies missed the measured ones by 13% in the median and were mostly too high, most of all in the magnets Fe and FeSn, at 1.7 and 2.6 times the measured."}, "notes": ["BoltzTraP2 interpolated the bands from 696 irreducible k-points. The sums over the Fermi surface are at 300 K, without spin–orbit coupling. The plasma frequency is Drude's, unscreened. All electrons are taken to have one mean free path λ, which isn't calculated. Correlations that make electrons heavier are left out."], "values": {"plasma_frequency_eV": 3.2, "rms_fermi_velocity_1e5_m_per_s": 2.66, "resistivity_times_mean_free_path_1e-16_ohm_m2": 14.0, "lowest_plasma_frequency_eV": 3.08, "highest_plasma_frequency_eV": 3.27, "resistivity_times_mean_free_path_along_best_axis_1e-16_ohm_m2": 13.2, "resistivity_times_mean_free_path_along_worst_axis_1e-16_ohm_m2": 16.0}, "structure": {"cell": {"a": 5.706, "b": 3.254, "c": 6.606}, "sites": [["W", "4c", 0.0285, 0.25, 0.1695], ["Ni", "4c", 0.1454, 0.25, 0.5581], ["B", "4c", 0.2708, 0.25, 0.87]], "relaxed_in": "r²SCAN", "starting_structure": "a calculated one from the Alexandria database"}, "ground_state": {"method": "r²SCAN", "program": "dft", "energy_above_hull_meV_per_atom": 14, "magnetic_order": "none"}, "notes_on_the_results": {"notes": ["The plasma frequency is 3.27 eV along c, 3.24 along a and 3.08 along b, with a root mean square of 3.20. On their own k-mesh, these sums have 0.57 states per eV and atom at the Fermi level.", "The resistivity times λ is 13.2 × 10⁻¹⁶ Ω m² along c, 13.3 along a and 16.0 along b, with a harmonic mean of 14.0."]}, "run_times": {"this_property": ["r²SCAN single point with band energies, 5 runs (12 atoms, 360 k-points): from 13 s (bands at 320 k-points) to 32 s (bands at 272 k-points) on 16 vCPUs, summing to 1.7 min.", "BoltzTraP2, band interpolation and Boltzmann transport, 3 runs (12 atoms, 5 bands): from 3 s (272 irreducible k-points) to 6 s (696 irreducible k-points) on 4 vCPUs (Intel Xeon), summing to 14 s.", "Together these used 29 vCPU-minutes."]}}